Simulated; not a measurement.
{"material": "amorphous SiO₂/largely crystalline HfO₂ with an oxide layer of 75% Lu and 25% V", "family": "dipole layers between amorphous silica and largely crystalline hafnia", "design": {"dopant": "Lu", "codopant": "V", "share": 25}, "added_cations_1e14_per_cm2": {"Lu": 5.44, "V": 1.81}, "method": "Learned potentials made this structure. NEP89 quenched the two films, and PET-MAD relaxed them, and then, with every mass set to 25 u, melted the middle of the stack at 5000 K, held it at 3200 K for 4.5 ps, cooled it to 1400 K in 9 ps and then to 100 K, and relaxed it. r²SCAN at 500 eV (PAW, Γ point, dipole correction) then relaxed it for up to 12 steps, towards 0.12 eV/Å. Atoms tagged 0 stayed where the potentials put them, and those tagged 2 moved as one body. The undoped stacks' and crystalline oxides' values were calculated beforehand in the DFT code, with the same PAW files. A threshold shift is the vacuum step of a blank, which is the same stack with a layer of HfO₂, less this stack's.", "check_against_measurements": "This method missed its check: for six elements, differences between mean shifts were 0.32 V off, where 0.25 was allowed and predicting no change gives 0.44. That supports a large change's direction, and not its size. The other quantities are unchecked. No measured shift was compared for Lu. No measured shift was compared for V.", "limits": "There is no silicon channel, gate metal or fixed charge, and the layer was put at the interface by hand. The potentials have no explicit long-range electrostatics. PET-MAD's energies favour large dipoles more than r²SCAN's do, so it probably exaggerates differences between layers. The slab's free faces can set its gap. The melt's height is fixed by an assumed volume for each oxide, which the added thickness mostly repeats.", "note": "This is one small glass. Its step scatters from glass to glass by 0.6 to 1.2 V, depending on the layer, so only the mean of many is a prediction. A state's shares are as the DFT code divides it among the atoms, and another division would give other shares.", "zero_of_the_shifts": "The blank only adds HfO₂ to HfO₂, which should shift nothing, yet its vacuum step lies 0.26 ± 0.05 V from that of the stack with no layer, for an unknown cause. So the zero of these shifts is unsure by about that much, and those from the blank were mostly more negative than the measured ones. This layer's mean shift is negative from the blank and positive from the stack with no layer, so the calculation doesn't show which way it moves a threshold.", "threshold_shift_of_all_cells_V": {"mean": -0.107, "standard_error": 0.081, "cells": 127, "mean_from_the_stack_with_no_layer": 0.166}, "r2SCAN": {"vacuum_step_hafnia_less_silica_eV": 1.009, "slab_gap_eV": 1.683, "highest_filled_state_shares": {"O": 0.95, "Si": 0.0, "Hf": 0.03, "V": 0.01, "Lu": 0.01}, "lowest_empty_state_shares": {"O": 0.51, "Si": 0.49, "Hf": 0.0, "V": 0.0, "Lu": 0.0}, "threshold_shift_V": -2.632, "largest_force_left_eV_per_angstrom": 0.088, "dopants": {"Lu": {"effective_coordination_number": 5.4, "oxygen_bond_angstrom": 2.199, "share_of_its_oxygens_on_Si": 0.34, "share_of_its_oxygens_on_Hf": 0.62}, "V": {"effective_coordination_number": 3.99, "oxygen_bond_angstrom": 1.745, "share_of_its_oxygens_on_Si": 0.11, "share_of_its_oxygens_on_Hf": 0.56}}, "Si_O_Si_bridges": 41, "oxygens_on_one_Si": 12, "O_O_bonds": 0}, "structure_from_the_learned_potentials": {"cell_angstrom": [10.5, 10.5, 29.0], "elements": "O Si O Si O O O Si Si Si Si O O O O O O O Si O O O O O O O O Si Si O O O Si Si Si Si O O O O O Si O Si Si O O Si O O O Si Si Si O O Si O O O O O O O O O O Si Si O O Si O O O O Hf O Hf O Hf O O O O O O O Hf O O O O Hf O Hf Hf Hf Hf Hf O O O O O O O O Hf Hf O O O O O O O O Hf Hf O O Hf O Hf O O Hf O Hf O Hf O O Hf O Hf O Hf Hf O Hf O O O V Lu O Lu Lu Lu O O V O O O O O O O O O Lu Lu O", "tags": "1110001101110111100011001101110100101100111100011110000000010000010000011221121111111212211212212211222212111121112221121222222221121121221211221111111111111111111111", "positions_angstrom": [[0.953, 8.93, 12.325], [4.245, 4.546, 16.541], [6.664, 2.393, 9.875], [8.991, 2.382, 6.208], [5.299, 9.043, 7.107], [9.316, 6.219, 5.122], [2.842, 7.322, 14.551], [9.47, 1.685, 10.908], [4.609, 7.704, 7.69], [2.318, 5.807, 11.209], [6.716, 2.443, 11.54], [2.823, 1.679, 10.526], [9.418, 9.768, 7.469], [8.756, 5.192, 11.798], [7.16, 5.437, 9.727], [2.186, 7.19, 10.355], [2.962, 4.727, 10.036], [3.86, 3.095, 7.995], [1.38, 1.75, 6.567], [6.755, 5.609, 5.114], [10.133, 2.177, 14.828], [4.376, 7.9, 9.268], [10.026, 8.776, 5.121], [5.055, 3.831, 5.855], [6.47, 4.008, 11.876], [8.852, 1.004, 9.572], [8.08, 2.36, 7.562], [3.238, 8.428, 10.338], [9.98, 4.748, 10.861], [2.621, 0.91, 17.941], [10.437, 7.407, 7.319], [8.235, 1.912, 11.935], [5.292, 5.45, 5.788], [2.692, 6.386, 6.139], [2.604, 0.782, 9.279], [8.342, 5.941, 8.748], [3.38, 5.81, 12.343], [9.765, 5.497, 9.423], [0.071, 2.704, 6.48], [8.96, 0.892, 5.503], [0.866, 5.24, 11.498], [2.15, 5.847, 15.036], [6.455, 6.632, 12.014], [0.563, 9.553, 10.937], [9.948, 10.167, 5.971], [8.339, 5.241, 7.307], [8.464, 3.611, 5.289], [7.533, 1.529, 8.828], [10.118, 3.143, 10.617], [0.117, 0.589, 11.243], [4.996, 6.023, 16.628], [4.161, 2.634, 6.473], [5.199, 0.071, 7.622], [8.218, 5.172, 5.688], [0.951, 0.298, 5.968], [2.693, 2.35, 5.801], [10.4, 7.28, 5.689], [2.547, 5.174, 7.232], [3.906, 0.121, 8.6], [10.207, 8.774, 9.787], [8.208, 7.57, 8.588], [5.4, 6.366, 7.155], [3.919, 6.022, 5.104], [6.625, 0.3, 8.329], [1.715, 1.569, 8.13], [5.578, 1.63, 12.26], [4.995, 1.237, 6.496], [9.597, 8.398, 8.319], [3.162, 4.442, 8.56], [3.12, 7.67, 7.033], [1.366, 6.71, 5.287], [7.173, 5.385, 11.393], [1.478, 6.283, 16.407], [1.8, 9.729, 23.891], [1.802, 6.231, 23.896], [10.331, 1.075, 17.918], [4.254, 4.432, 19.749], [1.799, 2.728, 23.892], [6.477, 9.811, 18.425], [2.912, 6.143, 19.872], [3.866, 0.965, 19.762], [3.404, 4.802, 15.148], [5.236, 8.102, 18.201], [5.414, 6.294, 20.22], [7.786, 1.996, 16.686], [4.206, 4.481, 21.882], [2.069, 9.726, 9.93], [9.455, 4.487, 21.881], [2.951, 7.98, 23.467], [5.276, 9.751, 20.225], [10.229, 9.801, 20.184], [9.459, 7.979, 21.882], [7.615, 8.383, 19.258], [2.948, 0.979, 23.464], [6.726, 0.982, 22.078], [9.571, 4.496, 19.765], [0.365, 9.729, 22.362], [5.616, 6.231, 22.366], [3.924, 7.98, 19.792], [9.44, 7.896, 19.755], [9.452, 0.986, 21.879], [1.48, 4.481, 22.077], [9.492, 9.733, 23.83], [9.49, 2.733, 23.832], [0.372, 4.546, 18.252], [9.493, 6.231, 23.838], [8.303, 9.762, 14.642], [0.244, 6.273, 20.272], [1.589, 9.593, 17.746], [6.632, 2.534, 18.215], [6.73, 4.482, 22.076], [5.622, 8.137, 14.669], [0.188, 2.669, 20.226], [2.993, 9.512, 16.231], [4.202, 0.98, 21.882], [7.053, 6.23, 23.895], [4.243, 9.732, 23.84], [2.919, 2.783, 19.796], [4.358, 8.019, 16.314], [8.197, 0.981, 23.464], [2.718, 9.68, 19.738], [4.243, 6.228, 23.835], [8.202, 7.98, 23.466], [1.485, 7.98, 22.076], [2.948, 4.478, 23.466], [7.049, 2.733, 23.893], [6.733, 7.979, 22.078], [5.612, 2.732, 22.366], [7.051, 9.729, 23.892], [9.389, 1.134, 19.73], [3.174, 4.516, 17.835], [5.613, 9.73, 22.367], [5.402, 2.655, 20.24], [8.492, 6.028, 19.173], [0.363, 2.731, 22.363], [5.163, 1.015, 18.165], [8.2, 4.481, 23.465], [1.477, 0.98, 22.075], [9.229, 0.708, 16.097], [0.365, 6.232, 22.366], [2.824, 7.844, 17.963], [1.498, 6.261, 18.389], [4.208, 7.986, 21.885], [4.239, 2.73, 23.834], [7.544, 7.46, 16.312], [7.176, 8.907, 15.588], [3.931, 1.075, 16.166], [8.3, 3.086, 19.267], [1.769, 9.353, 14.336], [4.759, 7.309, 12.936], [6.633, 6.426, 18.326], [5.869, 4.41, 18.448], [0.301, 7.998, 18.281], [1.08, 3.095, 14.611], [7.5, 0.791, 19.289], [4.933, 3.071, 16.417], [5.654, 9.761, 16.4], [3.923, 8.843, 11.692], [0.48, 9.931, 15.968], [1.853, 2.651, 13.214], [2.027, 2.573, 15.954], [8.027, 9.844, 17.05], [3.208, 0.373, 14.115], [3.548, 1.575, 12.478], [1.512, 2.75, 18.179], [0.98, 4.891, 14.369]]}, "structure_after_r2SCAN": {"cell_angstrom": [10.5, 10.5, 29.0], "elements": "O Si O Si O O O Si Si Si Si O O O O O O O Si O O O O O O O O Si Si O O O Si Si Si Si O O O O O Si O Si Si O O Si O O O Si Si Si O O Si O O O O O O O O O O Si Si O O Si O O O O Hf O Hf O Hf O O O O O O O Hf O O O O Hf O Hf Hf Hf Hf Hf O O O O O O O O Hf Hf O O O O O O O O Hf Hf O O Hf O Hf O O Hf O Hf O Hf O O Hf O Hf O Hf Hf O Hf O O O V Lu O Lu Lu Lu O O V O O O O O O O O O Lu Lu O", "tags": "1110001101110111100011001101110100101100111100011110000000010000010000011221121111111212211212212211222212111121112221121222222221121121221211221111111111111111111111", "positions_angstrom": [[0.989, 8.955, 12.318], [4.266, 4.642, 16.557], [6.68, 2.4, 9.873], [8.991, 2.382, 6.208], [5.299, 9.043, 7.107], [9.316, 6.219, 5.122], [2.865, 7.39, 14.513], [9.479, 1.696, 10.899], [4.609, 7.704, 7.69], [2.338, 5.84, 11.214], [6.729, 2.447, 11.545], [2.854, 1.718, 10.505], [9.418, 9.768, 7.469], [8.776, 5.234, 11.782], [7.162, 5.458, 9.732], [2.18, 7.225, 10.362], [3.003, 4.786, 10.024], [3.86, 3.095, 7.995], [1.38, 1.75, 6.567], [6.755, 5.609, 5.114], [10.127, 2.3, 14.83], [4.37, 7.9, 9.261], [10.026, 8.776, 5.121], [5.055, 3.831, 5.855], [6.503, 4.014, 11.87], [8.866, 1.006, 9.559], [8.08, 2.36, 7.562], [3.249, 8.443, 10.345], [9.993, 4.765, 10.849], [2.664, 1.006, 17.951], [10.437, 7.407, 7.319], [8.245, 1.901, 11.923], [5.292, 5.45, 5.788], [2.692, 6.386, 6.139], [2.612, 0.79, 9.29], [8.342, 5.941, 8.748], [3.416, 5.85, 12.325], [9.775, 5.501, 9.399], [0.071, 2.704, 6.48], [8.96, 0.892, 5.503], [0.891, 5.242, 11.464], [2.162, 5.938, 15.052], [6.457, 6.648, 12.034], [0.581, 9.567, 10.936], [9.948, 10.167, 5.971], [8.339, 5.241, 7.307], [8.464, 3.611, 5.289], [7.539, 1.527, 8.836], [10.101, 3.161, 10.59], [0.143, 0.611, 11.205], [5.023, 6.12, 16.631], [4.161, 2.634, 6.473], [5.199, 0.071, 7.622], [8.218, 5.172, 5.688], [0.951, 0.298, 5.968], [2.693, 2.35, 5.801], [10.4, 7.28, 5.689], [2.547, 5.174, 7.232], [3.906, 0.121, 8.6], [10.226, 8.784, 9.773], [8.208, 7.57, 8.588], [5.4, 6.366, 7.155], [3.919, 6.022, 5.104], [6.625, 0.3, 8.329], [1.715, 1.569, 8.13], [5.585, 1.623, 12.238], [4.995, 1.237, 6.496], [9.597, 8.398, 8.319], [3.162, 4.442, 8.56], [3.12, 7.67, 7.033], [1.366, 6.71, 5.287], [7.181, 5.405, 11.407], [1.492, 6.411, 16.405], [1.818, 9.845, 23.919], [1.819, 6.347, 23.924], [10.367, 1.18, 17.95], [4.277, 4.539, 19.774], [1.816, 2.844, 23.92], [6.511, 9.913, 18.482], [2.933, 6.235, 19.891], [3.903, 1.07, 19.798], [3.42, 4.907, 15.165], [5.258, 8.21, 18.23], [5.438, 6.409, 20.233], [7.846, 2.121, 16.76], [4.223, 4.597, 21.91], [2.081, 9.745, 9.925], [9.472, 4.603, 21.909], [2.969, 8.096, 23.495], [5.3, 9.86, 20.252], [10.269, 9.907, 20.198], [9.476, 8.095, 21.91], [7.638, 8.469, 19.29], [2.965, 1.095, 23.492], [6.744, 1.098, 22.107], [9.608, 4.61, 19.792], [0.383, 9.845, 22.39], [5.634, 6.347, 22.394], [3.952, 8.068, 19.83], [9.47, 8.007, 19.784], [9.469, 1.102, 21.907], [1.498, 4.597, 22.105], [9.509, 9.849, 23.858], [9.507, 2.85, 23.86], [0.404, 4.648, 18.268], [9.511, 6.347, 23.866], [8.304, 9.917, 14.67], [0.272, 6.387, 20.289], [1.617, 9.686, 17.793], [6.678, 2.645, 18.293], [6.748, 4.598, 22.104], [5.642, 8.266, 14.685], [0.23, 2.782, 20.238], [3.004, 9.58, 16.245], [4.219, 1.096, 21.91], [7.07, 6.346, 23.923], [4.26, 9.848, 23.868], [2.958, 2.885, 19.811], [4.4, 8.114, 16.361], [8.215, 1.097, 23.492], [2.747, 9.781, 19.753], [4.26, 6.344, 23.863], [8.219, 8.096, 23.494], [1.503, 8.096, 22.104], [2.965, 4.594, 23.494], [7.067, 2.849, 23.921], [6.75, 8.095, 22.106], [5.63, 2.848, 22.394], [7.069, 9.846, 23.92], [9.421, 1.244, 19.774], [3.2, 4.617, 17.845], [5.631, 9.846, 22.395], [5.435, 2.763, 20.266], [8.552, 6.132, 19.133], [0.38, 2.847, 22.391], [5.203, 1.125, 18.192], [8.217, 4.597, 23.493], [1.494, 1.096, 22.103], [9.245, 0.824, 16.156], [0.382, 6.348, 22.394], [2.853, 7.937, 17.997], [1.514, 6.366, 18.405], [4.225, 8.102, 21.913], [4.257, 2.846, 23.862], [7.554, 7.579, 16.331], [7.199, 9.038, 15.625], [3.982, 1.16, 16.221], [8.329, 3.191, 19.345], [1.784, 9.421, 14.401], [4.769, 7.376, 12.998], [6.671, 6.531, 18.331], [5.888, 4.512, 18.463], [0.326, 8.107, 18.296], [1.078, 3.176, 14.611], [7.533, 0.889, 19.346], [4.94, 3.168, 16.4], [5.671, 9.866, 16.437], [3.966, 8.879, 11.669], [0.499, 10.039, 15.994], [1.818, 2.704, 13.183], [2.027, 2.664, 15.938], [8.052, 9.952, 17.084], [3.229, 0.438, 14.127], [3.537, 1.639, 12.512], [1.527, 2.838, 18.218], [1.004, 4.976, 14.369]]}, "run_times": ["melt and quench of 2 cells with the learned potential PET-MAD, 64 runs (166 atoms): 2,154 to 5,784 s each on 4 vCPUs (AMD EPYC, Intel Xeon).", "r²SCAN relaxation, 128 runs (166 atoms): 105 to 1,331 s each on 16 vCPUs (AMD EPYC, Intel Xeon).", "HSE06 single point, 4 runs (166 atoms): 448 to 877 s each on 16 vCPUs (AMD EPYC, Intel Xeon)."]}